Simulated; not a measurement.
{"formula": "Sb4Se3", "space_group": "R-3m", "property": "optical response and colour of a metal", "method": {"name": "r²SCAN+rVV10", "program": "dft", "known_error": "In our tests on 21 metals, its reflectance near 633 nm missed the measured one by 4 percentage points in the median, but by 19 to 28 in copper, TiN and AuAl₂, and in an earlier test by 38 in VN."}, "notes": ["The spectrum is that of independent particles, without local fields or spin–orbit coupling. The free electrons' damping isn't calculated, but taken as 0.1 eV. The transitions between bands are smeared by 0.1 eV, and their lifetimes, which would smooth peaks and dips, are left out.", "A reflectance is a flat surface's at normal incidence, and the colour is that of its mirror reflection in daylight. They and ε are means over polarisations. The film is free-standing and has that mean ε, and the sunlight is AM1.5G. The sphere is far smaller than the wavelength, and a value for a range is a mean over photon energy.", "Local fields would change ε most for light polarised perpendicular to its layers."], "caution": "Some of these results are doubtful; see the notes after them.", "values": {"unscreened_plasma_energy_of_free_electrons_eV": null, "polarisation_of_plasmon_and_onset": "none, as they are those of the mean ε", "lowest_plasmon_eV": null, "interband_onset_eV": null, "reflectance_percent": {"450 nm": 60, "550 nm": 62, "633 nm": 58, "650 nm": 57}, "permittivity_at_633_nm": {"ε1": 23, "ε2": 33}, "interband_ε2": {"0.5 eV": 21, "0.75 eV": 24, "1 eV": 22, "1.25 eV": 21, "1.5 eV": 22, "2 eV": 35, "3 eV": 24, "5 eV": 4.6}, "colour_CIELAB": {"L*": 83, "a*": -3, "b*": 1, "C*": 3}, "sunlight_absorbed_by_an_opaque_piece_percent": 44, "daylight_through_a_10_nm_film_percent": 11, "width_of_hyperbolic_range_eV": 0.0, "absorption_of_a_small_sphere_in_water_um2_per_um3": {"400 to 700 nm": 8.3, "700 to 1350 nm": 2.5}, "mean_interband_ε2_from_800_to_2500_nm": 22}, "structure": {"cell": {"a": 4.12, "c": 40.619}, "sites": [["Sb", "6c", 0, 0, 0.147], ["Sb", "6c", 0, 0, 0.2885], ["Se", "3a", 0, 0, 0], ["Se", "6c", 0, 0, 0.4153]], "relaxed_in": "r²SCAN+rVV10", "starting_structure": "a calculated one from the Alexandria database"}, "ground_state": {"method": "r²SCAN+rVV10", "program": "dft", "energy_above_hull_meV_per_atom": 21, "magnetic_order": "none"}, "notes_on_the_results": {"notes": ["In this method it is a semimetal, whose few free carriers depend on how the Fermi level is smeared. Their plasma energy comes out about 0.9 eV (1.0 across c and 0.7 along c), which is too rough to count as a value, and the plasmon gets none either.", "Up to 8 eV, the mean ε₂ of the transitions between bands has a local peak of 40 at 2.2 eV. It is already over 1 at 0.3 eV, the lowest energy that is looked at, so no onset is given.", "At 633 nm, depending on the polarisation, it reflects 60% across c and 54% along c, a contrast of 5 points by the unrounded values.", "The absorption of a small sphere of it in water has no strong, clear peak between 0.5 and 5 eV, but rises to 101 μm² per μm³ by 5 eV. The sphere's plasmon needs ε₁ near −3.5 and a small ε₂.", "From 7.03 eV to 8 eV, the highest that is looked at, ε₁ is negative for one polarisation and positive for another, and that is the widest of several such stretches. But to count as hyperbolic it has to be larger in size than ε₂ in both, and no such range is 0.05 eV wide. Within that stretch it comes nearest at 7.30 eV, where ε is −0.54 + 2.8i across c and 0.58 + 2.9i along c.", "The remaining notes are on the crystal's structure and ground state.", "The ground state's bands, in r²SCAN+rVV10, touch or overlap only slightly, and that functional can close a real gap."]}, "run_times": {"this_property": ["r²SCAN+rVV10 single point with independent-particle optics (7 atoms, 196 k-points, 55 empty bands): 8.8 min on 4 vCPUs (AMD EPYC)."]}}